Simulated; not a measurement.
{"property": "binding energies and charge levels of a defect pair", "host": "bixbyite Sc₂O₃", "formula": "Sc2O3", "space_group": "Ia-3", "defect": "Si on a site of Sc next to Si on a site of Sc", "symbol": "Si_Sc–Si_Sc", "method": "The defects' values and the gaps are calculated by DFT, and not measured. The main ones are the hybrid HSE06's, with PBE0's and r²SCAN's beside them where those were obtained. The program is the DFT code, a plane-wave PAW code, at 420 eV, with one mean-value k-point in each supercell. In every functional the cell is held at r²SCAN's lattice, and the host's sites and the distances between them are r²SCAN's. At each charge r²SCAN relaxed many starts in the small cell (sites, bonds made or broken, spins and random moves), and the best of those in the main cell. HSE06 then relaxed the best few at the charges that might be stable, with further starts where a carrier might settle on one atom. PBE0, whose gap is wider, relaxed HSE06's lowest states again. Charged cells have Kumagai and Oba's correction (Phys. Rev. B 89, 195205), by our own code, with the static permittivity. Band edges are the perfect crystal's in the same functional, a hybrid's from a coarse mesh plus r²SCAN's change to a fine one, and they aren't shifted to the measured gap. As a check of the size, r²SCAN's lowest structures were relaxed again in the large cell. There is no spin–orbit coupling, dispersion term or vibrational energy. Each run's spin is collinear and fixed. Open shells with no net spin were tried only on dangling bonds in a covalent crystal, or where some moments had turned over by themselves. Holes on separate anions were mostly tried only with parallel spins, so their net spin is undecided.", "known_error": "Against 60 measured levels of pairs, most of them in Si and none a deep one in an oxide, this method's HSE06 missed by 0.09 eV on average and by at most 0.42, so close levels or spins may be in the wrong order, and 14 of the 60 came out metastable or at or beyond a band's edge. Against 18 measured binding energies HSE06 missed by 0.21 eV on average and by at most 0.74, nearly always binding too strongly. Other functionals' values weren't checked against measurements. Levels in wide-gap oxides and nitrides are probably less sure, since they move with the share of exact exchange. The large cell moved about 95% of r²SCAN's levels and bindings by 0.09 eV or less, though it tends to move a layered host's further. Searching 61 defects again, with three times the random moves, found a lower state in HSE06 for 5 of them, by 0.2 to 0.5 eV, and at 7 of 183 stable charges.", "definitions": "The two parts are nearest neighbours of their kinds of site, and an interstitial lies beside its partner or on an atom beside it. A binding energy is the separate parts' energy less the pair's, so it's positive where they attract. At a fixed charge the parts share it in the cheapest way that their counted states allow, which may leave a hole (h⁺) or an electron (e⁻) to the crystal. At a given Fermi level each has its own stable charge, and electrons come and go at that level. A neutral defect is the lowest of its neutral state and its charged ones with their carriers given to the crystal, at the band's edge or self-trapped. Each charge has the lowest sites, shape and spin that were found for it, so a level may join states on unlike sites. Levels are thermodynamic. Stable charges, structures and unlabelled values are HSE06's. A level at or just beyond an edge is of a localised state, and may lie inside the real gap, above all where HSE06's is too narrow. Another functional's values are for the same charges, from its own valence band, and may lie outside its own gap. They're left out where no such state was obtained in it, or its lowest isn't counted. A state isn't counted if a carrier has over 30% of its weight spread on the far half of the atoms, so shallow, hydrogen-like levels are missing, and such a donor or acceptor shows as charged across the gap. Nor is one in which the host breaks down at an extreme charge, by joining its anions with more holes than the parts bring or by further atoms leaving their sites, though most that have a milder charge's shape do count, as do most pairs with v_O at +2. Such states weren't searched in full. A state's energy is its cell's less the perfect cell's, with its electrons exchanged at the valence band's top and no reservoir for its atoms. Its nearest atoms are in Å from its middle. An atom's moment is the spin in its share of the cell, which can be a neighbour's dangling bond's. A small v is a vacancy.", "notes_with_values_in_HSE06_unless_they_name_another_method": ["Some of these results are doubtful; see the notes after them."], "band_gap_eV": {"HSE06": 5.7, "PBE0": 6.45, "r2SCAN": 4.44}, "binding_energies": {"at_fixed_charge": [{"reaction": "Si_Sc(+1) + Si_Sc(+1) + 2 h⁺ → Si_Sc–Si_Sc(+4)", "doubt": "Undecided, since in HSE06 it would move by +0.5 eV with the rearranged states that aren't counted.", "binding_eV": {"HSE06": 0.89}}, {"reaction": "Si_Sc(+1) + Si_Sc(+1) + h⁺ → Si_Sc–Si_Sc(+3)", "binding_eV": {"HSE06": 0.65}}, {"reaction": "Si_Sc(+1) + Si_Sc(+1) → Si_Sc–Si_Sc(+2)", "binding_eV": {"HSE06": 0.22, "PBE0": 0.24, "r2SCAN": 0.19, "r2SCAN_in_the_large_cell": 0.2}}, {"reaction": "Si_Sc(-1) + Si_Sc(+1) → Si_Sc–Si_Sc(0)", "binding_eV": {"HSE06": 0.58, "PBE0": 0.58, "r2SCAN": 0.56, "r2SCAN_in_the_large_cell": 0.59}}, {"reaction": "Si_Sc(-1) + Si_Sc(-1) → Si_Sc–Si_Sc(-2)", "binding_eV": {"HSE06": 0.55, "PBE0": 0.54, "r2SCAN": 0.28, "r2SCAN_in_the_large_cell": 0.3}}, {"reaction": "Si_Sc(-1) + Si_Sc(-1) + 2 e⁻ → Si_Sc–Si_Sc(-4)", "binding_eV": {"HSE06": 1.19}}], "by_fermi_level_in_HSE06": [{"fermi_level": "the host's own trapped hole's", "reaction": "Si_Sc(+1) + Si_Sc(+1) → Si_Sc–Si_Sc(+4) + 2 e⁻", "doubt": "Undecided, since in HSE06 it would move by +0.5 eV with the rearranged states that aren't counted.", "binding_eV": {"HSE06": 0.89}}, {"fermi_level": "mid-gap", "reaction": "Si_Sc(+1) + Si_Sc(+1) → Si_Sc–Si_Sc(+2)", "binding_eV": {"HSE06": 0.22}}, {"fermi_level": "the conduction band's bottom", "reaction": "Si_Sc(-1) + Si_Sc(-1) + 2 e⁻ → Si_Sc–Si_Sc(-4)", "binding_eV": {"HSE06": 1.19}}], "between_neutral_defects_in_HSE06": {"binding_eV": {"HSE06": 1.13}, "with_their_carriers_in_the_crystal": []}, "further_apart_in_r2SCAN": {"charge": 2, "about": "Some pairings beyond nearest neighbours, on the nearest pair's kinds of site, each relaxed once at its spin, with no search. A negative energy means that it's bound more strongly.", "pairings": [{"sites_apart_Å": 4.92, "energy_above_the_nearest_pair_eV": {"r2SCAN": 0.72}}, {"sites_apart_Å": 4.97, "energy_above_the_nearest_pair_eV": {"r2SCAN": 0.55}}, {"sites_apart_Å": 4.97, "energy_above_the_nearest_pair_eV": {"r2SCAN": 0.63}}]}}, "stable_charges_in_HSE06": [4, 3, 2, 0, -2, -4], "charge_transition_levels": [{"transition": "(+4/+3)", "above_valence_band_eV": {"HSE06": 0.43, "PBE0": 0.81, "r2SCAN": -0.19, "r2SCAN_in_the_large_cell": -0.18}, "below_conduction_band_in_HSE06_eV": 5.27}, {"transition": "(+3/+2)", "above_valence_band_eV": {"HSE06": 0.62, "PBE0": 1.0, "r2SCAN": -0.02, "r2SCAN_in_the_large_cell": -0.02}, "below_conduction_band_in_HSE06_eV": 5.07}, {"transition": "(+2/0)", "above_valence_band_eV": {"HSE06": 4.9, "PBE0": 5.29, "r2SCAN": 4.13, "r2SCAN_in_the_large_cell": 4.11}, "below_conduction_band_in_HSE06_eV": 0.79}, {"transition": "(0/-2)", "above_valence_band_eV": {"HSE06": 5.1, "PBE0": 5.49, "r2SCAN": 4.45, "r2SCAN_in_the_large_cell": 4.45}, "below_conduction_band_in_HSE06_eV": 0.6}, {"transition": "(-2/-4)", "above_valence_band_eV": {"HSE06": 5.37, "PBE0": 5.76, "r2SCAN": 4.55, "r2SCAN_in_the_large_cell": 4.58}, "below_conduction_band_in_HSE06_eV": 0.32}], "levels_of_metastable_charges_between": [{"transition": "(+2/+1)", "above_valence_band_eV": {"HSE06": 4.95, "r2SCAN": 4.07}, "below_conduction_band_in_HSE06_eV": 0.75}, {"transition": "(+1/0)", "above_valence_band_eV": {"HSE06": 4.86, "r2SCAN": 4.18}, "below_conduction_band_in_HSE06_eV": 0.84}, {"transition": "(0/-1)", "above_valence_band_eV": {"HSE06": 5.34, "r2SCAN": 4.47}, "below_conduction_band_in_HSE06_eV": 0.36}, {"transition": "(-1/-2)", "above_valence_band_eV": {"HSE06": 4.86, "r2SCAN": 4.42}, "below_conduction_band_in_HSE06_eV": 0.84}, {"transition": "(-3/-4)", "above_valence_band_eV": {"HSE06": 4.87, "r2SCAN": 4.14}, "below_conduction_band_in_HSE06_eV": 0.82}], "parts_alone": {"Si_Sc": {"stable_charges_in_HSE06": [1, -1], "charge_transition_levels": [{"transition": "(+1/-1)", "above_valence_band_eV": {"HSE06": 5.08, "PBE0": 5.47, "r2SCAN": 4.31, "r2SCAN_in_the_large_cell": 4.31}, "below_conduction_band_in_HSE06_eV": 0.61}], "levels_of_metastable_charges_between": [{"transition": "(+1/0)", "above_valence_band_eV": {"HSE06": 5.36, "PBE0": 5.74, "r2SCAN": 4.43, "r2SCAN_in_the_large_cell": 4.43}, "below_conduction_band_in_HSE06_eV": 0.34}, {"transition": "(0/-1)", "above_valence_band_eV": {"HSE06": 4.81, "PBE0": 5.19, "r2SCAN": 4.19, "r2SCAN_in_the_large_cell": 4.18}, "below_conduction_band_in_HSE06_eV": 0.89}]}}, "states": [{"method": "HSE06", "charge": 4, "stable_for_fermi_levels_eV": [0.0, 0.43], "net_spin_μB": 2, "structure": "One Si lies 0.36 Å from a 6-fold site of Sc, with 4 O at 1.65 to 1.68 Å. One Si lies 0.35 Å from a 6-fold site of Sc, with 4 O at 1.64 to 1.68 Å. Those two atoms are 3.53 Å apart. Its largest moments, in μB, are 0.80 on O and 0.79 on O.", "energy_eV": {"HSE06": 2998.521}, "of_which_Kumagai_Oba_correction_eV": 0.988, "nearest_atoms": ["Si 1.24 -1.26 0.00", "Si -1.24 1.26 0.00", "O -0.44 0.46 -1.19", "O 0.45 -0.44 1.20", "O 2.24 -0.33 -0.94", "O 2.28 -2.19 0.92", "O -0.28 2.27 0.91", "O -2.18 2.28 -0.94", "O 0.36 -2.24 -1.04", "O -2.23 0.22 0.86", "O -0.47 -2.89 1.35", "O -2.93 2.62 1.70"], "next_state_found": {"method": "HSE06", "higher_by_eV": {"HSE06": 0.15}, "net_spin_μB": 2, "structure": "One Si lies 0.37 Å from a 6-fold site of Sc, with 4 O at 1.64 to 1.67 Å. One Si lies 0.36 Å from a 6-fold site of Sc, with 5 O at 1.69 to 1.84 Å. Those two atoms are 3.90 Å apart. Its largest moments, in μB, are 0.80 on O, 0.79 on O, 0.14 on O and 0.12 on O."}}, {"method": "HSE06", "charge": 3, "stable_for_fermi_levels_eV": [0.43, 0.62], "net_spin_μB": 1, "structure": "One Si lies 0.35 Å from a 6-fold site of Sc, with 4 O at 1.64 to 1.68 Å. One Si lies 0.35 Å from a 6-fold site of Sc, with 4 O at 1.66 to 1.69 Å. Those two atoms are 3.52 Å apart. Its largest moments, in μB, are 0.79 on O.", "energy_eV": {"HSE06": 2998.95}, "of_which_Kumagai_Oba_correction_eV": 0.456, "nearest_atoms": ["Si -1.23 1.26 -0.01", "Si 1.23 -1.26 0.01", "O -0.44 0.47 -1.20", "O 0.53 -0.31 1.18", "O 2.31 -2.17 0.90", "O -0.29 2.31 0.90", "O -2.22 0.21 0.85", "O -2.18 2.27 -0.95", "O 2.25 -0.34 -0.96", "O 0.39 -2.20 -1.11", "O -0.39 -2.83 1.35", "O -2.93 2.61 1.71"], "next_state_found": {"method": "HSE06", "higher_by_eV": {"HSE06": 0.02}, "net_spin_μB": 1, "structure": "One Si lies 0.37 Å from a 6-fold site of Sc, with 4 O at 1.65 to 1.68 Å. One Si lies 0.35 Å from a 6-fold site of Sc, with 4 O at 1.65 to 1.69 Å. Those two atoms are 3.54 Å apart. Its largest moments, in μB, are 0.79 on O."}}, {"method": "HSE06", "charge": 2, "stable_for_fermi_levels_eV": [0.62, 4.9], "net_spin_μB": 0, "structure": "One Si lies 0.36 Å from a 6-fold site of Sc, with 4 O at 1.66 to 1.69 Å. One Si lies 0.36 Å from a 6-fold site of Sc, with 4 O at 1.65 to 1.68 Å. Those two atoms are 3.53 Å apart.", "energy_eV": {"HSE06": 2999.571}, "of_which_Kumagai_Oba_correction_eV": 0.132, "nearest_atoms": ["Si 1.23 -1.26 0.01", "Si -1.23 1.26 -0.01", "O -0.43 0.44 -1.20", "O 0.55 -0.33 1.20", "O 2.31 -2.18 0.90", "O -2.16 2.26 -1.00", "O 2.25 -0.34 -0.95", "O -0.20 2.29 0.83", "O -2.19 0.15 0.82", "O 0.40 -2.21 -1.11", "O -0.40 -2.83 1.35", "O -2.82 2.62 1.64"], "next_state_found": {"method": "HSE06", "higher_by_eV": {"HSE06": 0.12}, "net_spin_μB": 0, "structure": "One Si lies 0.34 Å from a 6-fold site of Sc, with 4 O at 1.66 to 1.69 Å. One Si lies 0.37 Å from a 6-fold site of Sc, with 5 O at 1.70 to 1.82 Å. Those two atoms are 3.78 Å apart."}}, {"method": "HSE06", "charge": 1, "stable_for_fermi_levels_eV": null, "net_spin_μB": 1, "structure": "One Si lies 0.37 Å from a 6-fold site of Sc, with 4 O at 1.65 to 1.69 Å. One Si lies 0.40 Å from a 6-fold site of Sc, with 4 O at 1.65 to 1.68 Å. Those two atoms are 3.55 Å apart. Its largest moments, in μB, are 0.36 on Sc and 0.24 on Sc.", "energy_eV": {"HSE06": 3004.519}, "of_which_Kumagai_Oba_correction_eV": -0.014}, {"method": "HSE06", "charge": 0, "stable_for_fermi_levels_eV": [4.9, 5.1], "net_spin_μB": 0, "structure": "One Si lies between the sites, with 3 O at 1.67 to 1.69 Å and 2 Sc at 2.75 Å. One Si lies on a 6-fold site of Sc, with 6 O at 1.75 to 1.91 Å. A 6-fold site of Sc is empty, 1.27 Å from the Si and 3.28 Å from the Si. Those two atoms are 4.39 Å apart.", "energy_eV": {"HSE06": 3009.38}, "of_which_Kumagai_Oba_correction_eV": 0, "nearest_atoms": ["Si -1.23 -1.31 0.45", "Si 1.86 1.73 -0.23", "O -1.66 -1.81 -1.09", "O 0.40 -1.70 0.56", "O -1.88 0.19 0.87", "O 1.32 0.64 -1.49", "O 0.81 1.12 1.05", "O 0.65 2.94 -0.93", "O 3.13 0.53 0.53", "O 3.09 2.52 -1.44", "O 2.66 2.98 0.97", "O -1.90 0.87 -1.80", "Sc -3.12 -3.24 -0.10", "Sc -0.39 -3.20 2.27", "Sc -3.00 -0.92 2.58"], "next_state_found": {"method": "HSE06", "higher_by_eV": {"HSE06": 0.03}, "net_spin_μB": 0, "structure": "One Si lies between the sites, with 3 O at 1.68 Å and 3 Sc at 2.72 to 2.74 Å. One Si lies on a 6-fold site of Sc, with 4 O at 1.64 to 1.70 Å. A 6-fold site of Sc is empty, 1.29 Å from the Si and 3.60 Å from the Si. Those two atoms are 4.71 Å apart."}}, {"method": "HSE06", "charge": -1, "stable_for_fermi_levels_eV": null, "net_spin_μB": 1, "structure": "One Si lies between the sites, with 3 O at 1.67 to 1.69 Å and 2 Sc at 2.73 to 2.76 Å. One Si lies on a 6-fold site of Sc, with 6 O at 1.72 to 1.98 Å. A 6-fold site of Sc is empty, 1.28 Å from the Si and 3.30 Å from the Si. Those two atoms are 4.42 Å apart. Its largest moments, in μB, are 0.29 on Sc and 0.24 on Sc.", "energy_eV": {"HSE06": 3014.717}, "of_which_Kumagai_Oba_correction_eV": 0.208}, {"method": "HSE06", "charge": -2, "stable_for_fermi_levels_eV": [5.1, 5.37], "net_spin_μB": 0, "structure": "One Si lies between the sites, with 3 O at 1.75 to 2.09 Å, 1 Si at 2.18 Å and 1 Sc at 2.75 Å. One Si lies 0.93 Å from a 6-fold site of Sc, with 3 O at 1.63 to 1.69 Å and 1 Si at 2.18 Å. A 6-fold site of Sc is empty, 4.43 Å from the Si and 2.56 Å from the Si. Those two atoms are 2.18 Å apart.", "energy_eV": {"HSE06": 3019.575}, "of_which_Kumagai_Oba_correction_eV": 0.573, "nearest_atoms": ["Si 0.96 -1.94 -0.14", "Si 0.51 0.20 -0.17", "O -0.47 0.77 -1.33", "O 0.10 0.63 1.35", "O 2.00 0.58 -0.87", "O -0.28 -2.45 0.98", "O 2.16 -1.71 1.17", "O -0.34 -2.18 -1.76", "O -2.50 2.91 -1.33", "O -2.99 3.01 1.58", "O -2.85 -0.03 1.18", "O -0.01 3.53 1.21", "Sc 1.08 -3.54 -2.37", "Sc 3.40 -3.22 0.26", "Sc 1.01 1.52 -2.60", "Sc 1.07 -2.91 2.54", "Sc -1.56 -3.25 -0.49"], "next_state_found": {"method": "HSE06", "higher_by_eV": {"HSE06": 0.29}, "net_spin_μB": 0, "structure": "One Si lies between the sites, with 2 O at 1.64 to 1.74 Å and 1 Si at 2.40 Å. One Si lies 0.45 Å from a 6-fold site of Sc, with 3 O at 1.71 to 1.74 Å and 1 Si at 2.40 Å. A 6-fold site of Sc is empty, 1.53 Å from the Si and 3.91 Å from the Si. Those two atoms are 2.40 Å apart."}}, {"method": "HSE06", "charge": -3, "stable_for_fermi_levels_eV": null, "net_spin_μB": 1, "structure": "One Si lies between the sites, with 3 O at 1.77 to 2.08 Å and 1 Si at 2.24 Å. One Si lies between the sites, with 2 O at 1.65 to 1.67 Å and 1 Si at 2.24 Å. A 6-fold site of Sc is empty, 1.12 Å from the Si and 1.13 Å from the Si. A 6-fold site of Sc is empty, 4.32 Å from the Si and 2.39 Å from the Si. The two empty sites are 3.26 Å apart. Those two atoms are 2.24 Å apart. Its largest moments, in μB, are 0.44 on Si, 0.10 on O and 0.10 on O.", "energy_eV": {"HSE06": 3025.446}, "of_which_Kumagai_Oba_correction_eV": 1.144}, {"method": "HSE06", "charge": -4, "stable_for_fermi_levels_eV": [5.37, 5.7], "net_spin_μB": 0, "structure": "One Si lies between the sites, with 3 O at 1.77 to 2.16 Å and 1 Si at 2.28 Å. One Si lies between the sites, with 2 O at 1.70 to 1.71 Å, 1 Si at 2.28 Å and 1 Sc at 2.70 Å. A 6-fold site of Sc is empty, 1.05 Å from the Si and 1.26 Å from the Si. A 6-fold site of Sc is empty, 4.26 Å from the Si and 2.38 Å from the Si. The two empty sites are 3.26 Å apart. Those two atoms are 2.28 Å apart.", "energy_eV": {"HSE06": 3030.317}, "of_which_Kumagai_Oba_correction_eV": 1.896, "nearest_atoms": ["Si 0.83 -1.66 -0.17", "Si 0.38 0.56 0.07", "O -0.48 0.67 1.53", "O -0.58 0.84 -1.32", "O 2.01 -1.66 1.15", "O -0.46 -2.30 0.92", "O -0.51 -2.07 -1.81", "O -2.70 2.93 -1.40", "O 2.08 0.32 -1.46", "O -3.18 3.04 1.50", "O -3.14 -0.04 1.14", "O -0.18 3.60 1.14", "Sc 0.84 2.17 2.18", "Sc 3.20 -3.14 0.17", "Sc 0.90 -3.42 -2.41", "Sc 0.86 -2.86 2.46", "Sc 0.87 1.45 -2.67"], "next_state_found": {"method": "HSE06", "higher_by_eV": {"HSE06": 0.04}, "net_spin_μB": 0, "structure": "One Si lies between the sites, with 2 O at 1.72 to 1.79 Å and 1 Si at 2.27 Å. One Si lies between the sites, with 2 O at 1.65 to 1.69 Å, 1 Si at 2.27 Å and 1 Sc at 2.69 Å. A 6-fold site of Sc is empty, 1.04 Å from the Si and 1.39 Å from the Si. A 6-fold site of Sc is empty, 4.26 Å from the Si and 2.15 Å from the Si. The two empty sites are 3.26 Å apart. Those two atoms are 2.27 Å apart."}}, {"method": "HSE06", "charge": -5, "stable_for_fermi_levels_eV": null, "net_spin_μB": 1, "structure": "One Si lies between the sites, with 2 O at 1.76 to 2.27 Å, 1 Si at 2.31 Å and 2 Sc at 2.75 to 2.76 Å. One Si lies between the sites, with 2 O at 1.68 to 1.70 Å, 1 Si at 2.31 Å and 1 Sc at 2.69 Å. A 6-fold site of Sc is empty, 1.13 Å from the Si and 1.25 Å from the Si. A 6-fold site of Sc is empty, 4.37 Å from the Si and 2.35 Å from the Si. The two empty sites are 3.26 Å apart. Those two atoms are 2.31 Å apart. Its largest moments, in μB, are 0.34 on Si.", "energy_eV": {"HSE06": 3036.912}, "of_which_Kumagai_Oba_correction_eV": 2.774}, {"method": "HSE06", "charge": -6, "stable_for_fermi_levels_eV": null, "net_spin_μB": 0, "structure": "One Si lies between the sites, with 2 O at 1.83 to 2.18 Å, 1 Si at 2.33 Å and 3 Sc at 2.69 to 2.78 Å. One Si lies between the sites, with 2 O at 1.69 to 1.71 Å, 1 Si at 2.33 Å and 1 Sc at 2.71 Å. A 6-fold site of Sc is empty, 1.23 Å from the Si and 1.14 Å from the Si. A 6-fold site of Sc is empty, 4.46 Å from the Si and 2.45 Å from the Si. The two empty sites are 3.26 Å apart. Those two atoms are 2.33 Å apart.", "energy_eV": {"HSE06": 3042.633}, "of_which_Kumagai_Oba_correction_eV": 3.848}], "search": {"charges_tried": [-6, -5, -4, -3, -2, -1, 0, 1, 2, 3, 4], "r2SCAN_relaxations_in_the_small_cell": 717, "r2SCAN_relaxations_in_the_main_cell": 84, "HSE06_relaxations": 46}, "host_crystal": {"lattice": "relaxed in r²SCAN", "primitive_cell_Å": ["4.9176 4.9176 4.9176", "4.9176 -4.9176 -4.9176", "-4.9176 4.9176 -4.9176"], "atoms_Å": ["Sc 0.0000 0.0000 0.0000", "Sc 0.0000 4.9176 0.0000", "Sc 0.0000 0.0000 -4.9176", "Sc 4.9176 0.0000 0.0000", "Sc -2.1054 4.9176 -2.4588", "Sc 7.0231 0.0000 -2.4588", "Sc 2.1054 0.0000 -2.4588", "Sc 2.8122 4.9176 -2.4588", "Sc 2.4588 2.8122 0.0000", "Sc 2.4588 2.1054 -4.9176", "Sc 7.3764 2.1054 0.0000", "Sc -2.4588 2.8122 -4.9176", "Sc 0.0000 2.4588 -7.0231", "Sc 4.9176 2.4588 2.1054", "Sc 4.9176 2.4588 -2.8122", "Sc 0.0000 2.4588 -2.1054", "O 0.9392 1.3915 -3.6275", "O 3.9784 3.5261 -1.2901", "O -0.9392 3.5261 -3.6275", "O 5.8568 1.3915 -1.2901", "O 0.9392 8.4438 -1.2901", "O 3.9784 -3.5261 -3.6275", "O -0.9392 6.3091 -1.2901", "O 5.8568 -1.3915 -3.6275", "O 1.2901 5.8568 -3.5261", "O 3.6275 -0.9392 -1.3915", "O 1.2901 3.9784 -1.3915", "O 3.6275 0.9392 -3.5261", "O 3.6275 5.8568 3.5261", "O 1.2901 -0.9392 -8.4438", "O 3.6275 3.9784 1.3915", "O 1.2901 0.9392 -6.3091", "O 1.3915 6.2077 0.9392", "O 3.5261 -1.2901 -5.8568", "O 3.5261 6.2077 -0.9392", "O 1.3915 -1.2901 -3.9784", "O 3.5261 3.6275 -3.9784", "O 1.3915 1.2901 -0.9392", "O 1.3915 3.6275 -5.8568", "O 3.5261 1.2901 0.9392"], "static_permittivity_in_r2SCAN_xx_yy_zz": [15.6, 15.6, 15.6], "supercells": {"small": {"atoms": 80, "nearest_image_Å": 9.8}, "main": {"atoms": 160, "nearest_image_Å": 13.9, "matrix": [[1, 2, 1], [-2, -1, -1], [-1, 0, 1]], "k_point": [-0.02, -0.23, 0.5]}, "large": {"atoms": 320, "nearest_image_Å": 17}}}, "notes_on_the_results": {"notes_with_values_in_HSE06_unless_they_name_another_method": ["Si_Sc–Si_Sc(-4) has more electrons than such parts usually hold, near the conduction band, so some may be the host's own.", "Si_Sc–Si_Sc(+4) has a state in which atoms of the host have joined or left their sites to take the further holes, which isn't counted. It would lie under the less positive charges for a Fermi level below 0.79 eV. The state that is given lies 0.52 eV above it.", "In HSE06 the host traps a hole by itself, 0.19 eV from the band's edge, so a further one that a defect holds no more than 0.05 eV deeper isn't counted."]}, "run_times": ["search of many r²SCAN relaxations, four at a time, in the small cell, 13 runs (80 atoms): 877 to 2,607 s each on 16 vCPUs (AMD EPYC).", "r²SCAN relaxation, in the main cell, 89 runs: 52 to 423 s each on 8 vCPUs (AMD EPYC, Intel Xeon).", "HSE06 band edges, in the primitive cell (40 atoms): 11 s on 32 vCPUs (AMD EPYC).", "r²SCAN band edges, in the primitive cell, 2 runs (40 atoms): 11 to 17 s each on 32 vCPUs (AMD EPYC).", "HSE06 relaxation, in the main cell, 47 runs: 6 to 24 s each on one H100.", "r²SCAN relaxation, in the large cell, 7 runs: 5 to 14 s each on one H100.", "PBE0 relaxation, in the main cell, 7 runs: 6 to 10 s each on one H100.", "PBE0 band edges, in the primitive cell (40 atoms): 13 s on 32 vCPUs (AMD EPYC)."]}